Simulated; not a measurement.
{"formula": "Y3Mg2CrS8", "space_group": "R-3m", "property": "magnetocrystalline anisotropy and orbital moments", "method": {"name": "r²SCAN with spin–orbit coupling, in the projected form, by second variation", "program": "dft", "known_error": "On insulators with first-row d³ or high-spin d⁵ ions in our tests, it missed the measured anisotropy by up to 0.35 meV per magnetic atom. On eight of those in the DFT code, second variation missed by up to 0.13 meV, which was half of that crystal's measured value, and gave the wrong sign for one with a tiny anisotropy. r²SCAN has no unique form for spins that can tilt. On 60 random magnets with small cells, in the DFT code but with older PAW data and coarser k-meshes, the spin–orbit part in its multicollinear form, which we trust less, differed from the projected form's by a median of 21%, and had the other sign for 6. In the projected form, second variation came within 10% of self-consistent runs for 56 of the 58 of those that had both."}, "notes": ["These values belong to the calculated collinear order, which may well not be the real one, and another order would have others.", "The anisotropy is for 0 K, and includes the dipolar energy. We haven't tested the orbital moments against measurements.", "The remaining notes are on the crystal's structure and ground state.", "r²SCAN can choose the wrong magnetic order, or give one to a crystal that really has none."], "caution": "The crystal's structure or ground state is in some doubt; see the notes after the results.", "values": {"anisotropy_constant_MJ_per_m3": 0.01, "anisotropy_energy_meV_per_magnetic_atom": 0.021, "easy_axis": "[−0.09 0.09 1]", "hard_axis": "[−1 1 −0.05]", "direction_is_clear_of_the_known_error": false, "orbital_moments_μB": {"spins along [−0.09 0.09 1]": {"Cr": -0.02}, "spins along [110]": {"Cr": -0.019}}}, "structure": {"cell": {"a": 7.756, "c": 18.717}, "sites": [["Y", "9d", 0.5, 0, 0.5], ["Mg", "6c", 0, 0, 0.3741], ["Cr", "3a", 0, 0, 0], ["S", "6c", 0, 0, 0.2455], ["S", "18h", 0.1533, 0.8467, 0.0771]], "relaxed_in": "r²SCAN", "starting_structure": "a calculated one from the Materials Project"}, "ground_state": {"method": "r²SCAN", "program": "dft", "energy_above_hull_meV_per_atom": 60, "magnetic_order": "antiferromagnetic"}, "notes_on_the_results": {"notes": ["In the calculated order, spins are opposed in 2/3 of the Cr–Cr pairs at 7.68 Å and in 2/3 at 7.76 Å. The real crystal's pattern can be another.", "Spin–orbit coupling is added to the collinear state by second variation. In r²SCAN the spin moments within atomic spheres are Cr ±2.85 μB. Without spin–orbit coupling, and on a rough k-mesh, the gap is about 1.8 eV.", "The easiest direction comes out as [−0.09 0.09 1]. Spins along [110] cost 0.0209 meV per magnetic atom more, and along [−1 1 −0.05], the hardest, 0.0230. The barrier between the first two is K = 0.0103 MJ/m³. K is less than semilocal functionals usually miss by in an insulator, so which direction is easier isn't settled. The order has less symmetry than the crystal, and this is for the domain whose spins are reversed by the shortest step along [211] and kept by that along [1 −1 −1].", "In meV per magnetic atom, the energy along [110] less that along [−0.09 0.09 1] is made of +0.0218 from spin–orbit coupling in second variation and −0.0008 from the dipolar fields between the atoms (without a sample's shape). Half the change in each element's spin–orbit energy is Y +0.0001, Mg +0.0002, Cr +0.0219, S −0.0004. That splits what two elements cause together equally between them, and would add up to the first part if second order were exact.", "Orbital moments are means over a site's atoms, projected on orthogonalised (Löwdin) atomic orbitals, in second variation, and positive where parallel to the atom's spin.", "The dipolar part is summed over the spin density of the run without spin–orbit coupling. It leaves out each atom's field on itself, taking an atom to be all the points that lie nearest to it. With touching spheres as the atoms, it would be −0.0004 meV per magnetic atom, in place of −0.0008.", "In its projected form, r²SCAN sees the spin density only along the direction that is being tested, so a tilt of the spins away from that direction has no exchange field.", "The finest k-mesh has 144 points, with a smearing of 0.05 eV. The directions are compared by their free energies at that smearing. The PAW data and the cutoff, of 528 eV, are the defaults of the DFT code.", "The remaining notes are on the crystal's structure and ground state.", "Without a U, the gap in r²SCAN of a compound with moments on an open d shell can be several times too narrow."]}, "run_times": {"this_property": ["r²SCAN single point (28 atoms, 18 k-points, spin-polarised): 20 s on 8 vCPUs (Intel Xeon).", "NumPy and SciPy, dipolar sum over the spin density: 24 s on 8 vCPUs (Intel Xeon).", "r²SCAN single point with force-theorem magnetic anisotropy, continued from the converged state, 2 runs (28 atoms, 18 k-points, spin-polarised): 47 s and 2.8 min (144-point k-mesh for the non-self-consistent bands) on 8 vCPUs (Intel Xeon).", "Together these used 34 vCPU-minutes."]}}